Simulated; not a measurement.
{"property": "binding energies and charge levels of a defect pair", "host": "wurtzite AlN", "formula": "AlN", "space_group": "P6_3mc", "defect": "C on a site of N next to an interstitial H", "symbol": "C_N–H_i", "method": "The defects' values and the gaps are calculated by DFT, and not measured. The main ones are the hybrid HSE06's, with PBE0's and r²SCAN's beside them where those were obtained. The program is the DFT code, a plane-wave PAW code, at 420 eV, with one mean-value k-point in each supercell. In every functional the cell is held at r²SCAN's lattice, and the host's sites and the distances between them are r²SCAN's. At each charge r²SCAN relaxed many starts in the small cell (sites, bonds made or broken, spins and random moves), and the best of those in the main cell. HSE06 then relaxed the best few at the charges that might be stable, with further starts where a carrier might settle on one atom. PBE0, whose gap is wider, relaxed HSE06's lowest states again. Charged cells have Kumagai and Oba's correction (Phys. Rev. B 89, 195205), by our own code, with the static permittivity. Band edges are the perfect crystal's in the same functional, a hybrid's from a coarse mesh plus r²SCAN's change to a fine one, and they aren't shifted to the measured gap. As a check of the size, r²SCAN's lowest structures were relaxed again in the large cell. There is no spin–orbit coupling, dispersion term or vibrational energy. Each run's spin is collinear and fixed. Open shells with no net spin were tried only on dangling bonds in a covalent crystal, or where some moments had turned over by themselves. Holes on separate anions were mostly tried only with parallel spins, so their net spin is undecided.", "known_error": "Against 60 measured levels of pairs, most of them in Si and none a deep one in an oxide, this method's HSE06 missed by 0.09 eV on average and by at most 0.42, so close levels or spins may be in the wrong order, and 14 of the 60 came out metastable or at or beyond a band's edge. Against 18 measured binding energies HSE06 missed by 0.21 eV on average and by at most 0.74, nearly always binding too strongly. Other functionals' values weren't checked against measurements. Levels in wide-gap oxides and nitrides are probably less sure, since they move with the share of exact exchange. The large cell moved about 95% of r²SCAN's levels and bindings by 0.09 eV or less, though it tends to move a layered host's further. Searching 61 defects again, with three times the random moves, found a lower state in HSE06 for 5 of them, by 0.2 to 0.5 eV, and at 7 of 183 stable charges.", "definitions": "The two parts are nearest neighbours of their kinds of site, and an interstitial lies beside its partner or on an atom beside it. A binding energy is the separate parts' energy less the pair's, so it's positive where they attract. At a fixed charge the parts share it in the cheapest way that their counted states allow, which may leave a hole (h⁺) or an electron (e⁻) to the crystal. At a given Fermi level each has its own stable charge, and electrons come and go at that level. A neutral defect is the lowest of its neutral state and its charged ones with their carriers given to the crystal, at the band's edge or self-trapped. Each charge has the lowest sites, shape and spin that were found for it, so a level may join states on unlike sites. Levels are thermodynamic. Stable charges, structures and unlabelled values are HSE06's. A level at or just beyond an edge is of a localised state, and may lie inside the real gap, above all where HSE06's is too narrow. Another functional's values are for the same charges, from its own valence band, and may lie outside its own gap. They're left out where no such state was obtained in it, or its lowest isn't counted. A state isn't counted if a carrier has over 30% of its weight spread on the far half of the atoms, so shallow, hydrogen-like levels are missing, and such a donor or acceptor shows as charged across the gap. Nor is one in which the host breaks down at an extreme charge, by joining its anions with more holes than the parts bring or by further atoms leaving their sites, though most that have a milder charge's shape do count, as do most pairs with v_O at +2. Such states weren't searched in full. A state's energy is its cell's less the perfect cell's, with its electrons exchanged at the valence band's top and no reservoir for its atoms. Its nearest atoms are in Å from its middle. An atom's moment is the spin in its share of the cell, which can be a neighbour's dangling bond's. A small v is a vacancy.", "notes_with_values_in_HSE06_unless_they_name_another_method": ["Some of these results are doubtful; see the notes after them."], "band_gap_eV": {"HSE06": 5.6, "PBE0": 6.32, "r2SCAN": 4.88}, "binding_energies": {"at_fixed_charge": [{"reaction": "C_N(+3) + H_i(+1) → C_N–H_i(+4)", "binding_eV": {"HSE06": 0.27, "PBE0": 0.26, "r2SCAN": 0.2, "r2SCAN_in_the_large_cell": 0.23}}, {"reaction": "C_N(0) + H_i(+1) → C_N–H_i(+1)", "binding_eV": {"HSE06": 0.86, "PBE0": 0.85, "r2SCAN": 0.95, "r2SCAN_in_the_large_cell": 0.95}}, {"reaction": "C_N(-1) + H_i(+1) → C_N–H_i(0)", "binding_eV": {"HSE06": 2.05, "PBE0": 2.05, "r2SCAN": 2.1, "r2SCAN_in_the_large_cell": 2.09}}, {"reaction": "C_N(-1) + H_i(-1) → C_N–H_i(-2)", "binding_eV": {"HSE06": -0.46, "PBE0": -0.46, "r2SCAN": -0.46, "r2SCAN_in_the_large_cell": -0.44}}], "by_fermi_level_in_HSE06": [{"fermi_level": "the valence band's top", "reaction": "C_N(+5) + H_i(+1) + 2 e⁻ → C_N–H_i(+4)", "binding_eV": {"HSE06": -0.28}}, {"fermi_level": "mid-gap", "reaction": "C_N(-1) + H_i(+1) → C_N–H_i(0)", "binding_eV": {"HSE06": 2.05}}, {"fermi_level": "the conduction band's bottom", "reaction": "C_N(-1) + H_i(-1) → C_N–H_i(-2)", "binding_eV": {"HSE06": -0.46}}], "between_neutral_defects_in_HSE06": {"binding_eV": {"HSE06": 4.44}, "with_their_carriers_in_the_crystal": []}}, "stable_charges_in_HSE06": [4, 1, 0, -2], "charge_transition_levels": [{"transition": "(+4/+1)", "above_valence_band_eV": {"HSE06": 0.16, "PBE0": 0.54, "r2SCAN": -0.56, "r2SCAN_in_the_large_cell": -0.57}, "below_conduction_band_in_HSE06_eV": 5.44}, {"transition": "(+1/0)", "above_valence_band_eV": {"HSE06": 0.49, "PBE0": 0.86, "r2SCAN": 0.08, "r2SCAN_in_the_large_cell": 0.08}, "below_conduction_band_in_HSE06_eV": 5.11}, {"transition": "(0/-2)", "above_valence_band_eV": {"HSE06": 4.49, "PBE0": 4.87, "r2SCAN": 3.89, "r2SCAN_in_the_large_cell": 3.88}, "below_conduction_band_in_HSE06_eV": 1.11}], "levels_of_metastable_charges_between": [{"transition": "(+4/+3)", "above_valence_band_eV": {"HSE06": 0.51, "r2SCAN": -0.23}, "below_conduction_band_in_HSE06_eV": 5.09}, {"transition": "(+3/+2)", "above_valence_band_eV": {"HSE06": 0.21, "r2SCAN": -0.76}, "below_conduction_band_in_HSE06_eV": 5.39}, {"transition": "(-1/-2)", "above_valence_band_eV": {"HSE06": 3.27, "r2SCAN": 2.73}, "below_conduction_band_in_HSE06_eV": 2.33}], "parts_alone": {"C_N": {"stable_charges_in_HSE06": [5, 4, 1, 0, -1], "charge_transition_levels": [{"transition": "(+5/+4)", "above_valence_band_eV": {"HSE06": 0.11, "PBE0": 0.48, "r2SCAN": -0.63, "r2SCAN_in_the_large_cell": -0.66}, "below_conduction_band_in_HSE06_eV": 5.49}, {"transition": "(+4/+1)", "above_valence_band_eV": {"HSE06": 0.26, "PBE0": 0.64, "r2SCAN": -0.43, "r2SCAN_in_the_large_cell": -0.46}, "below_conduction_band_in_HSE06_eV": 5.33}, {"transition": "(+1/0)", "above_valence_band_eV": {"HSE06": 0.71, "PBE0": 1.08, "r2SCAN": 0.24, "r2SCAN_in_the_large_cell": 0.24}, "below_conduction_band_in_HSE06_eV": 4.89}, {"transition": "(0/-1)", "above_valence_band_eV": {"HSE06": 1.69, "PBE0": 2.06, "r2SCAN": 1.22, "r2SCAN_in_the_large_cell": 1.22}, "below_conduction_band_in_HSE06_eV": 3.91}], "levels_of_metastable_charges_between": [{"transition": "(+4/+3)", "above_valence_band_eV": {"HSE06": 0.43, "PBE0": 0.81, "r2SCAN": -0.13, "r2SCAN_in_the_large_cell": -0.15}, "below_conduction_band_in_HSE06_eV": 5.16}, {"transition": "(+3/+2)", "above_valence_band_eV": {"HSE06": 0.47, "PBE0": 0.85, "r2SCAN": -0.67, "r2SCAN_in_the_large_cell": -0.75}, "below_conduction_band_in_HSE06_eV": 5.12}]}, "H_i": {"stable_charges_in_HSE06": [1, -1], "charge_transition_levels": [{"transition": "(+1/-1)", "above_valence_band_eV": {"HSE06": 3.23, "PBE0": 3.61, "r2SCAN": 2.62, "r2SCAN_in_the_large_cell": 2.62}, "below_conduction_band_in_HSE06_eV": 2.37}], "levels_of_metastable_charges_between": [{"transition": "(+1/0)", "above_valence_band_eV": {"HSE06": 4.07, "r2SCAN": 3.36}, "below_conduction_band_in_HSE06_eV": 1.53}, {"transition": "(0/-1)", "above_valence_band_eV": {"HSE06": 2.39, "r2SCAN": 1.87}, "below_conduction_band_in_HSE06_eV": 3.2}]}}, "states": [{"method": "HSE06", "charge": 5, "stable_for_fermi_levels_eV": null, "net_spin_μB": 1, "structure": "One C lies between the sites, with 1 H at 1.09 Å, 2 N at 1.40 to 1.46 Å and 2 Al at 2.02 to 2.20 Å. One H lies between the sites, with 1 C at 1.09 Å, 4 N at 2.13 to 2.42 Å and 3 Al at 2.24 to 2.53 Å. A 4-fold site of N is empty, 1.77 Å from the C and 1.27 Å from the H. Those two atoms are 1.09 Å apart. Of the host's other atoms, these have drawn together: Al–N from 3.08 to 2.14 Å, Al–Al from 3.07 to 2.57 Å and Al–N from 3.08 to 2.03 Å. Of the host's other atoms, these have drawn apart: Al–N from 1.90 to 3.09 Å. Its largest moments, in μB, are 0.40 on C, 0.14 on N, 0.12 on N and 0.10 on Al.", "energy_eV": {"HSE06": 120.373}, "of_which_Kumagai_Oba_correction_eV": 4.571}, {"method": "HSE06", "charge": 4, "stable_for_fermi_levels_eV": [0.0, 0.16], "net_spin_μB": 0, "structure": "One H lies between the sites, with 1 C at 1.08 Å, 4 N at 2.08 to 2.26 Å and 3 Al at 2.20 to 2.38 Å. One C lies between the sites, with 1 H at 1.08 Å, 2 N at 1.49 to 1.61 Å and 2 Al at 1.88 to 2.23 Å. A 4-fold site of N is empty, 1.66 Å from the H and 1.63 Å from the C. Those two atoms are 1.08 Å apart. Of the host's other atoms, these have drawn together: Al–N from 3.08 to 2.19 Å and N–Al from 3.08 to 2.07 Å. Of the host's other atoms, these have drawn apart: Al–N from 1.90 to 3.05 Å.", "energy_eV": {"HSE06": 119.734}, "of_which_Kumagai_Oba_correction_eV": 2.904, "nearest_atoms": ["H -0.42 0.54 -0.33", "C 0.63 0.33 -0.19", "N 1.26 0.05 -1.51", "N 1.24 1.70 0.41", "Al 1.67 -0.03 1.33", "N -1.80 1.87 0.49", "Al -1.79 1.85 -1.43", "Al 1.36 1.95 -1.54", "Al -0.18 -3.00 1.21", "N -1.79 0.06 -2.06", "Al -2.05 0.23 1.23", "Al -0.21 -0.87 -2.23", "Al 1.38 0.05 -4.55"], "next_state_found": {"method": "HSE06", "higher_by_eV": {"HSE06": 0.28}, "net_spin_μB": 0, "structure": "One C lies between the sites, with 1 H at 1.12 Å, 1 N at 1.33 Å and 2 Al at 1.98 to 2.31 Å. One H lies between the sites, with 1 C at 1.12 Å, 1 Al at 2.02 Å and 1 N at 2.07 Å. A 4-fold site of N is empty, 1.09 Å from the C and 0.94 Å from the H. Those two atoms are 1.12 Å apart. Of the host's other atoms, these have drawn together: Al–Al from 3.07 to 2.52 Å, Al–N from 3.08 to 2.14 Å, Al–Al from 3.07 to 2.53 Å and N–Al from 3.08 to 1.97 Å. Of the host's other atoms, these have drawn apart: Al–N from 1.90 to 3.25 Å."}}, {"method": "HSE06", "charge": 3, "stable_for_fermi_levels_eV": null, "net_spin_μB": 1, "structure": "One C lies 0.82 Å from a 4-fold site of N, with 1 H at 1.10 Å, 1 N at 1.49 Å and 2 Al at 1.98 to 2.29 Å. One H lies between the sites, with 1 C at 1.10 Å, 2 Al at 2.02 to 2.19 Å and 2 N at 2.15 to 2.23 Å. Those two atoms are 1.10 Å apart. Of the host's other atoms, these have drawn together: Al–Al from 3.07 to 2.56 Å, Al–N from 3.08 to 2.15 Å, Al–Al from 3.07 to 2.57 Å and N–Al from 3.08 to 2.03 Å. Of the host's other atoms, these have drawn apart: Al–N from 1.90 to 3.35 Å. Its largest moments, in μB, are 0.57 on C and 0.10 on N.", "energy_eV": {"HSE06": 120.24}, "of_which_Kumagai_Oba_correction_eV": 1.736}, {"method": "HSE06", "charge": 2, "stable_for_fermi_levels_eV": null, "net_spin_μB": 2, "structure": "One C lies on a 4-fold site of N, with 1 H at 1.10 Å and 4 Al at 2.08 to 2.61 Å. One H lies between the sites, with 1 C at 1.10 Å, 2 Al at 1.99 to 2.01 Å and 1 N at 2.02 Å. Those two atoms are 1.10 Å apart. Of the host's other atoms, these have drawn together: Al–N from 3.08 to 2.19 Å. Its largest moments, in μB, are 1.18 on C and 0.11 on H.", "energy_eV": {"HSE06": 120.449}, "of_which_Kumagai_Oba_correction_eV": 0.798}, {"method": "HSE06", "charge": 1, "stable_for_fermi_levels_eV": [0.16, 0.49], "net_spin_μB": 1, "structure": "One H lies between the sites, with 1 C at 1.10 Å, 3 Al at 1.97 to 2.22 Å and 2 N at 2.23 to 2.24 Å. One C lies on a 4-fold site of N, with 1 H at 1.10 Å and 4 Al at 2.00 to 2.22 Å. Those two atoms are 1.10 Å apart. Its largest moments, in μB, are 0.55 on C.", "energy_eV": {"HSE06": 120.217}, "of_which_Kumagai_Oba_correction_eV": 0.216, "nearest_atoms": ["H 0.00 -0.53 -0.16", "C 0.00 0.53 0.16", "Al -1.73 -0.33 0.76", "Al 1.74 -0.33 0.75", "Al 0.00 2.45 0.72", "Al 0.01 0.62 -2.06", "N -1.57 -2.09 0.12", "N 1.57 -2.09 0.12", "Al 0.00 -2.99 0.72"]}, {"method": "HSE06", "charge": 0, "stable_for_fermi_levels_eV": [0.49, 4.49], "net_spin_μB": 0, "structure": "One C lies on a 4-fold site of N, with 1 H at 1.09 Å and 4 Al at 1.95 to 2.00 Å. One H lies between the sites, with 1 C at 1.09 Å, 3 Al at 1.97 to 1.99 Å and 2 N at 2.26 to 2.27 Å. Those two atoms are 1.09 Å apart.", "energy_eV": {"HSE06": 120.709}, "of_which_Kumagai_Oba_correction_eV": 0, "nearest_atoms": ["C 0.00 -0.51 0.18", "H 0.00 0.51 -0.18", "Al 0.00 -2.37 0.78", "Al 1.66 0.31 0.86", "Al -1.66 0.31 0.86", "Al 0.00 -0.64 -1.81", "N 1.57 2.10 0.21", "N -1.57 2.10 0.21"], "next_state_found": {"method": "HSE06", "higher_by_eV": {"HSE06": 0.23}, "net_spin_μB": 0, "structure": "One C lies on a 4-fold site of N, with 1 H at 1.09 Å and 4 Al at 1.95 to 1.99 Å. One H lies between the sites, with 1 C at 1.09 Å and 3 Al at 1.80 to 2.15 Å. Those two atoms are 1.09 Å apart."}}, {"method": "HSE06", "charge": -1, "stable_for_fermi_levels_eV": null, "net_spin_μB": 1, "structure": "One H lies between the sites, with 1 C at 1.76 Å and 3 Al at 1.80 to 2.10 Å. One C lies on a 4-fold site of N, with 1 H at 1.76 Å and 4 Al at 1.91 to 1.96 Å. Those two atoms are 1.76 Å apart. Its largest moments, in μB, are 0.39 on H and 0.24 on C.", "energy_eV": {"HSE06": 126.419}, "of_which_Kumagai_Oba_correction_eV": 0.191}, {"method": "HSE06", "charge": -2, "stable_for_fermi_levels_eV": [4.49, 5.6], "net_spin_μB": 0, "structure": "One C lies on a 4-fold site of N, with 4 Al at 1.89 to 1.95 Å. One H lies between the sites, with 3 Al at 1.75 to 1.77 Å. Those two atoms are 3.72 Å apart.", "energy_eV": {"HSE06": 129.684}, "of_which_Kumagai_Oba_correction_eV": 0.77, "nearest_atoms": ["C -1.53 -0.88 -0.57", "H 1.53 0.88 0.57", "Al 2.96 0.05 -0.01", "Al 1.53 2.53 -0.01", "Al 0.08 0.05 -0.01", "Al -1.57 -2.70 -0.04", "Al -3.13 -0.01 -0.04", "Al -1.57 -0.90 -2.48", "N 3.11 -0.04 1.92", "N 1.53 2.71 1.92", "N 3.16 1.82 -0.72", "N -0.08 1.85 -0.70", "N -0.03 -0.02 1.95", "N 1.56 -1.00 -0.71", "Al 3.07 1.77 2.46", "Al 1.53 -0.91 2.46", "Al -0.02 1.78 2.46"], "next_state_found": {"method": "HSE06", "higher_by_eV": {"HSE06": 0.13}, "net_spin_μB": 0, "structure": "One H lies between the sites, with 3 Al at 1.71 to 1.79 Å. One C lies on a 4-fold site of N, with 4 Al at 1.87 to 1.94 Å and 1 H at 2.34 Å. Those two atoms are 2.34 Å apart."}}], "search": {"charges_tried": [-4, -3, -2, -1, 0, 1, 2, 3, 4, 5, 6], "r2SCAN_relaxations_in_the_small_cell": 701, "r2SCAN_relaxations_in_the_main_cell": 78, "HSE06_relaxations": 28}, "host_crystal": {"lattice": "relaxed in r²SCAN", "primitive_cell_Å": ["3.1066 0.0000 0.0000", "-1.5533 2.6904 0.0000", "0.0000 0.0000 4.9785"], "atoms_Å": ["Al 0.0000 1.7936 0.0010", "Al 1.5533 0.8968 2.4902", "N 0.0000 1.7936 1.9008", "N 1.5533 0.8968 4.3900"], "static_permittivity_in_r2SCAN_xx_yy_zz": [7.7, 7.7, 9.1], "supercells": {"small": {"atoms": 72, "nearest_image_Å": 9.6}, "main": {"atoms": 160, "nearest_image_Å": 12.4, "matrix": [[-4, 0, 0], [1, -2, 2], [2, 5, 0]], "k_point": [0.188, 0.145, 0.25]}, "large": {"atoms": 320, "nearest_image_Å": 15.9}}}, "notes_on_the_results": {"notes_with_values_in_HSE06_unless_they_name_another_method": ["C_N–H_i(+4) has a charge correction of 2.9 eV, so its energy is less sure.", "C_N–H_i(+4) fits a point charge poorly, so its correction may be off by 0.2 eV, by a rough estimate.", "C_N(+5) has a charge correction of 4.5 eV, so its energy is less sure.", "C_N(+5) fits a point charge poorly, so its correction may be off by 0.3 eV, by a rough estimate.", "C_N(+4) has a charge correction of 2.9 eV, so its energy is less sure.", "C_N(+4) fits a point charge poorly, so its correction may be off by 0.2 eV, by a rough estimate."]}, "run_times": ["search of many r²SCAN relaxations, four at a time, in the small cell, 15 runs (72 to 73 atoms): 434 to 1,179 s each on 16 vCPUs (AMD EPYC).", "r²SCAN relaxation, in the main cell, 79 runs: 26 to 299 s each on 8 vCPUs (AMD EPYC, Intel Xeon).", "HSE06 band edges, in the primitive cell (4 atoms): 8 s on 32 vCPUs (AMD EPYC).", "r²SCAN band edges, in the primitive cell, 2 runs (4 atoms): 6 to 10 s each on 32 vCPUs (AMD EPYC).", "HSE06 relaxation, in the main cell, 29 runs: 5 to 15 s each on one H100.", "r²SCAN relaxation, in the large cell: 29 s on 32 vCPUs (AMD EPYC).", "r²SCAN relaxation, in the large cell, 4 runs: 5 to 8 s each on one H100.", "PBE0 relaxation, in the main cell, 5 runs: 4 to 8 s each on one H100.", "PBE0 band edges, in the primitive cell (4 atoms): 9 s on 32 vCPUs (AMD EPYC)."]}